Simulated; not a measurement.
{"formula": "CuPdSbS3", "space_group": "P2_12_12_1", "property": "point defect", "of": {"defect": "Sb vacancy"}, "method": {"name": "HSE06 supercell at one k-point, with the atoms held where r²SCAN left them after a search in PBEsol, and corrected for its size", "program": "VASP 6.6.1, with our DFT code for the band gap and the permittivities, and pydefect 0.10.1 for the correction"}, "notes": ["Charges from +1 to −3 were calculated, in a supercell of 96 atoms whose images lie 12.6 Å apart. There, at one mean-value k-point, away from Γ, VASP relaxed 37 defect structures with PBEsol, and then, with r²SCAN, the best at each charge that the defect held. A relaxation stops, often at its first step in the second functional, once it is predicted to gain under 4 meV more in the first or 8 meV in the second, and that gain is counted. One that runs out of steps may have up to 50 meV left. The size correction (after Kumagai and Oba) uses a static permittivity of 20 to 29 by axis.", "At a charge of −1 or above, the vacancy's holes can bond the anions around it in many ways. So further starting structures brought those anions together, or moved one towards the empty site. The most promising new structures, if any, were also relaxed in r²SCAN, and count where it finds them clearly lower. A still lower one isn't ruled out.", "Only the nearest neighbours are listed, so longer bonds may be left out.", "The remaining notes are on the crystal's structure and ground state.", "r²SCAN puts Cu's and Ag's filled d levels too high, so such a compound's gap is typically 0.6 to 1.1 eV too narrow, and can close."], "caution": "Some of these results are doubtful; see the notes after them.", "structure": {"cell": {"a": 5.013, "b": 7.557, "c": 12.714}, "sites": [["Cu", "4a", 0.0266, 0.1184, 0.4361], ["Pd", "4a", 0.0059, 0.6303, 0.7508], ["Sb", "4a", 0.0417, 0.1241, 0.1278], ["S", "4a", 0.2203, 0.1284, 0.9134], ["S", "4a", 0.2284, 0.6295, 0.9161], ["S", "4a", 0.2491, 0.379, 0.7054]], "relaxed_in": "r²SCAN", "starting_structure": "a calculated one from the Open Quantum Materials Database"}, "values": {"host_band_gap_eV": 1.34, "stable_charges": [1, -1, -3], "further_charges_may_be_stable": true, "transition_levels": [{"charges": "+1/-1", "above_valence_band_eV": 0.4, "below_conduction_band_eV": 0.95}, {"charges": "-1/-3", "above_valence_band_eV": 1.02, "below_conduction_band_eV": 0.33}]}, "ground_state": {"method": "r²SCAN", "program": "our DFT code", "energy_above_hull_meV_per_atom": 0, "magnetic_order": "none"}, "notes_on_the_results": {"notes": ["VASP then ran HSE06 on five of the defect's structures and on the perfect cell, with the atoms held. Those are the states that were stable in r²SCAN or might become so, and the hybrid hasn't tested any other charge. The valence-band top is the perfect cell's highest level, moved by r²SCAN's step from its k-point to the true top, and the gap of 1.3 eV is HSE06's by our DFT code. These values leave out spin–orbit coupling, which narrows the ground state's gap by 0.03 eV.", "As the Fermi level rises through the gap, the defect's charge goes from +1 to −1, then −3. (+1/−1) lies 0.40 eV above the valence-band top and 0.95 eV below the conduction-band bottom. It takes more than one electron at once (negative U), and there the charge 0 lies 0.32 eV higher. (−1/−3) lies 1.02 eV above the valence-band top and 0.33 eV below the conduction-band bottom. It takes more than one electron at once, but there the charge −2 lies 0.00 eV higher, so near that a negative U isn't shown.", "Counting from the valence-band top, the study from r²SCAN's energies, in the same gap, has (+1/−2) at 0.50 eV; (−2/−3) at 1.04 eV.", "At a charge of −3, its 4 nearest S (at first 2.52 to 2.87 Å away) move about 0.05 Å inwards. At a charge of −1, one S atom nearby moves 1.2 Å towards the site, and then has 1 S at 2.03 Å and 1 Pd at 2.34 Å. At a charge of +1, one S atom nearby moves 2.2 Å, into the empty site, and then has 2 S at 2.10 to 2.13 Å.", "At a charge of 0, HSE06 leaves a force of 0.8 eV/Å, net of any in the perfect cell, on an atom of a localised state that misses being stable by 0.32 eV, so that state might gain up to some tenths of an eV by relaxing."], "on_the_method": {"known_error": "This sort of defect wasn't checked systematically, but donors' levels deeper than 0.1 eV were 0.3 eV from measured ones on average, and anion vacancies' 0.5 eV."}}, "run_times": {"this_property": ["Our DFT code, r²SCAN single point (24 atoms, 24 k-points): 25 s on 4 vCPUs (Intel Xeon 6975P-C).", "Our DFT code, HSE06 single point with band energies (24 atoms, 54 k-points, bands at 3 k-points): 5.2 min on 32 vCPUs (Intel Xeon).", "Our DFT code, r²SCAN single point with band energies (24 atoms, 48 k-points, bands at 4 k-points): 47 s on 4 vCPUs (Intel Xeon).", "Our DFT code, r²SCAN DFPT Γ-point phonons, permittivity and Born charges with their ground state (24 atoms, 96 k-points, further k-points of its own for the field's response): 9.1 min on 16 vCPUs (Intel Xeon).", "pydefect, finite-size charge corrections, 51 runs: 2 to 4 s each on 4 vCPUs, summing to 2.0 min.", "Its runs, timed or not, include those on the perfect crystal, and the semilocal search for the defect's structures."]}}